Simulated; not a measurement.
{"formula": "C34H32CoN6O6", "space_group": "P-1", "property": "orbital make-up of the electronic states", "method": {"name": "r²SCAN+rVV10, with Löwdin's projections of the states", "program": "our DFT code", "known_error": "In our tests on 61 crystals, our DFT code and VASP agreed within 0.05 eV on a centre and 1 point on a share nine times in ten, but another choice of orbitals often changes a share by 10 to 60% of itself, and typically moves a centre by 0.1 eV, or by 0.3 for an early metal's d and 0.7 for a metal's p."}, "notes": ["Our DFT code projects the states on free atoms' orbitals, made orthogonal by Löwdin's method, and our own script averages over energy, so counts and shares are approximate.", "A shell's centre is the mean energy of the middle 80% of its filled states, over all its element's atoms, and its marks are the means around their 10% and 90% points. Its count includes its share of the bonds, so a formally empty shell has one too.", "What a shell has below the lowest energy that is counted, as in the 2s bands of N, O and F, is left out, so its count can be short.", "Energies are from the valence-band top, and states are counted down to −12 eV. A shell may have gaps between its marks, so its centre is a mean and needn't be a level. Weight in a distant band can pull a mark far out, and the centre too.", "The shares of the highest filled and the lowest empty state are means over any states that are degenerate with them. Those within 0.3 eV can differ, since a flatter band nearby can outweigh that state.", "The rest of the states lies in shells that aren't named, such as most elements' outer s, or in no orbital, as between the atoms. Most metals' empty p shells aren't projected on, so their neighbours' counts and shares take in part of that weight.", "The remaining notes are on the crystal's structure and ground state.", "Without a U, the gap in r²SCAN+rVV10 of a compound with moments on an open d shell can be several times too narrow.", "r²SCAN+rVV10 can choose the wrong magnetic order, or give one to a crystal that really has none."], "caution": "The crystal's structure or ground state is in some doubt; see the notes after the results.", "values": {"filled_shells": {"N 2p": {"electrons_per_atom": 3.1, "centre_eV": -5.11, "lower_mark_eV": -8.6, "upper_mark_eV": -2.0}, "H 1s": {"electrons_per_atom": 0.6, "centre_eV": -7.01, "lower_mark_eV": -9.9, "upper_mark_eV": -4.4}, "Co 3d": {"electrons_per_atom": 7.2, "centre_eV": -1.78, "lower_mark_eV": -5.0, "upper_mark_eV": 0.0}, "C 2p": {"electrons_per_atom": 2.6, "centre_eV": -5.9, "lower_mark_eV": -9.5, "upper_mark_eV": -2.6}, "O 2p": {"electrons_per_atom": 4.8, "centre_eV": -4.5, "lower_mark_eV": -8.4, "upper_mark_eV": -1.8}}, "shares_within_0.3_eV_of_the_valence_band_top_percent": {"Co 3d": 84, "O 2p": 6, "C 2p": 4, "N 2p": 4, "H 1s": 1, "the rest": 2}, "shares_within_0.3_eV_of_the_conduction_band_bottom_percent": {"C 2p": 47, "N 2p": 44, "O 2p": 5, "Co 3d": 1, "the rest": 2}, "shares_of_the_highest_filled_state_percent": {"Co 3d": 89, "O 2p": 6, "C 2p": 3, "the rest": 1}, "shares_of_the_lowest_empty_state_percent": {"C 2p": 49, "N 2p": 43, "O 2p": 5, "the rest": 2}, "other_spins_edge_below_the_valence_band_top_eV": 0.26, "other_spins_edge_above_the_conduction_band_bottom_eV": 0.0, "top_and_bottom_have_opposite_spins": false}, "structure": {"cell": {"a": 5.93, "b": 9.436, "c": 13.469, "alpha": 91.15, "beta": 92.69, "gamma": 103.67}, "sites": [["N", "2i", 0.0199, 0.2158, 0.9553], ["N", "2i", 0.0934, 0.5236, 0.4788], ["N", "2i", 0.3294, 0.1371, 0.7475], ["H", "2i", 0.0528, 0.5921, 0.8403], ["H", "2i", 0.0256, 0.2065, 0.7462], ["H", "2i", 0.004, 0.2364, 0.5628], ["H", "2i", 0.0818, 0.87, 0.7456], ["H", "2i", 0.1963, 0.7215, 0.61], ["H", "2i", 0.3285, 0.5955, 0.1573], ["H", "2i", 0.3324, 0.8331, 0.0793], ["H", "2i", 0.3032, 0.0608, 0.8648], ["H", "2i", 0.373, 0.2826, 0.985], ["H", "2i", 0.3595, 0.9053, 0.4481], ["H", "2i", 0.3684, 0.9261, 0.9157], ["H", "2i", 0.3147, 0.1751, 0.4622], ["H", "2i", 0.3665, 0.9299, 0.2642], ["H", "2i", 0.4059, 0.53, 0.913], ["H", "2i", 0.484, 0.5636, 0.4008], ["H", "2i", 0.4004, 0.589, 0.7328], ["Co", "1a", 0, 0, 0], ["C", "2i", 0.022, 0.6943, 0.6364], ["C", "2i", 0.0421, 0.223, 0.2889], ["C", "2i", 0.0416, 0.486, 0.8718], ["C", "2i", 0.1392, 0.4295, 0.404], ["C", "2i", 0.1685, 0.6169, 0.1261], ["C", "2i", 0.1723, 0.7497, 0.0831], ["C", "2i", 0.1578, 0.1824, 0.7], ["C", "2i", 0.1451, 0.1973, 0.5977], ["C", "2i", 0.2225, 0.3155, 0.9532], ["C", "2i", 0.2402, 0.4513, 0.9127], ["C", "2i", 0.2666, 0.2603, 0.2536], ["C", "2i", 0.3326, 0.1719, 0.1699], ["C", "2i", 0.3629, 0.4676, 0.3686], ["C", "2i", 0.3191, 0.1644, 0.5423], ["C", "2i", 0.4265, 0.3828, 0.2947], ["C", "2i", 0.5, 0.8802, 0.4082], ["C", "2i", 0.5025, 0.8932, 0.3058], ["O", "2i", 0.1765, 0.063, 0.1365], ["O", "2i", 0.3055, 0.0126, 0.9295], ["O", "2i", 0.4652, 0.789, 0.8595]], "relaxed_in": "r²SCAN+rVV10", "starting_structure": "a measured one from the Crystallography Open Database"}, "ground_state": {"method": "r²SCAN+rVV10", "program": "our DFT code", "energy_above_hull_meV_per_atom": 203, "magnetic_order": "ferromagnetic", "kind_of_order_is_decided_in_this_method": false}, "notes_on_the_results": {"notes": ["The remaining notes are on the crystal's structure and ground state.", "Its volume ends 8% smaller than in the measured structure from which it began. The calculation leaves out thermal and zero-point expansion.", "The magnetic order is undecided, since the lowest states are too close to rank with confidence."]}, "run_times": {"this_property": ["Our DFT code, r²SCAN+rVV10 single point with density of states (79 atoms, 60 k-points, 300-point k-mesh for the density of states, spin-polarised): 9.8 min on 16 vCPUs (AMD EPYC)."]}}